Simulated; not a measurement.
{"formula": "CaUO4", "space_group": "R-3m", "property": "Seebeck coefficient against doping and temperature", "of": {"carriers": "holes"}, "method": {"name": "Boltzmann equation at a constant relaxation time, on r²SCAN's bands with spin–orbit coupling", "program": "The DFT code and BoltzTraP2 26.3.1", "known_error": "In our only tests with gaps over 1 eV in r²SCAN, on three oxides and TiCoSb, whose gaps reach 2.2 eV, it fell short of all 14 measured coefficients, typically by a third."}, "notes": ["BoltzTraP2 interpolated the bands from 153 k-points that symmetry leaves distinct, and misses further points near the edges by about 1 meV.", "Each mass is that of one parabolic band with as many holes and the same conductivity or Seebeck coefficient.", "The values without an axis are for grains of all orientations side by side.", "While one sign of carrier conducts, the coefficient depends on how the relaxation time changes with energy, and not on its length. The second set of values has scattering in proportion to the density of states, which in doped crystals missed measurements by more, nearly always falling short, and sometimes had the wrong sign.", "Doping only moves the Fermi level in the static crystal's bands, which is crude at 10²¹ per cm³. Phonon drag and polarons are left out, and whether the crystal can be so doped or so heated isn't calculated.", "The remaining notes are on the crystal's structure and ground state.", "Where empty 5f levels set the gap, that in r²SCAN can be far narrower than a hybrid functional's, and we haven't tested it against measurement.", "With spin–orbit coupling a gap in r²SCAN is usually too narrow, so it needn't be nearer the real one than the gap without."], "caution": "Some of these results are doubtful; see the notes after them.", "values": {"net_doping_per_cm3": [1e+18, 1e+19, 1e+20, 1e+21], "seebeck_coefficient_microvolt_per_K": {"300 K": [788, 589, 392, 201], "600 K": [860, 662, 464, 266], "900 K": [895, 697, 499, 301]}, "seebeck_coefficient_with_scattering_by_density_of_states_microvolt_per_K": {"300 K": [720, 522, 325, 138], "600 K": [818, 619, 421, 227], "900 K": [873, 675, 477, 281]}, "seebeck_coefficient_by_axis_microvolt_per_K": {"a": {"300 K": [790, 592, 395, 204], "600 K": [859, 661, 463, 265], "900 K": [892, 694, 496, 297]}, "c": {"300 K": [766, 568, 370, 178], "600 K": [869, 670, 472, 279], "900 K": [918, 720, 522, 326]}}, "conductivity_over_relaxation_time_1e18_per_ohm_m_s": {"300 K": [0.0086, 0.085, 0.85, 7.8], "600 K": [0.0052, 0.052, 0.52, 4.9], "900 K": [0.0038, 0.038, 0.37, 3.6]}, "conductivity_over_relaxation_time_by_axis_1e18_per_ohm_m_s": {"a": {"300 K": [0.011, 0.11, 1.1, 10], "600 K": [0.0069, 0.069, 0.69, 6.6], "900 K": [0.005, 0.05, 0.49, 4.8]}, "c": {"300 K": [0.003, 0.03, 0.3, 2.6], "600 K": [0.0017, 0.017, 0.17, 1.6], "900 K": [0.0013, 0.013, 0.13, 1.3]}}, "fermi_level_below_the_valence_band_top_eV": {"300 K": [-0.18, -0.12, -0.06, 0.01], "600 K": [-0.42, -0.3, -0.18, -0.06], "900 K": [-0.68, -0.5, -0.32, -0.14]}, "conductivity_mass_in_electron_masses": {"300 K": [3.3, 3.3, 3.3, 3.6], "600 K": [5.4, 5.4, 5.5, 5.7], "900 K": [7.5, 7.5, 7.5, 7.8]}, "seebeck_mass_in_electron_masses": {"300 K": [9.8, 9.8, 9.8, 9.7], "600 K": [8.6, 8.6, 8.5, 8.4], "900 K": [7.5, 7.5, 7.5, 7.3]}, "highest_power_factor_over_relaxation_time_1e10_W_per_m_K2_s": {"300 K": 32, "600 K": 35, "900 K": 33}, "doping_at_that_power_factor_per_cm3": {"300 K": 1e+21, "600 K": 1e+21, "900 K": 1e+21}, "seebeck_coefficient_at_that_power_factor_microvolt_per_K": {"300 K": 201, "600 K": 266, "900 K": 301}, "gap_of_these_bands_eV": 2.33}, "structure": {"cell": {"a": 3.874, "c": 17.617}, "sites": [["Ca", "3a", 0, 0, 0], ["U", "3b", 0, 0, 0.5], ["O", "6c", 0, 0, 0.137], ["O", "6c", 0, 0, 0.3884]], "relaxed_in": "r²SCAN", "starting_structure": "a calculated one from the Materials Project"}, "ground_state": {"method": "r²SCAN", "program": "dft", "energy_above_hull_meV_per_atom": 0, "magnetic_order": "none"}, "notes_on_the_results": {"notes": ["The bands have a gap of 2.33 eV, against a gap of 2.51 eV without spin–orbit coupling. r²SCAN puts empty f bands too low and filled ones too high, so these results would be unreliable if the narrow f bands of U lay near a band edge, which this calculation doesn't tell.", "Within 0.3 eV of their top, the valence bands have maxima at a point near k = (0.22, 0, 0.61) (6 valleys), at a point near k = (0.32, 0.32, 0) (2 valleys, 0.07 eV lower), at a point near k = (0.16, 0.16, 0) (6 valleys, 0.15 eV lower) and at a point near k = (0.31, 0.37, 0.5) (2 valleys, 0.25 eV lower). Here k is in the reciprocal axes of the conventional cell. Valleys with a barrier of under 15 meV between them count as one.", "The highest power factor is sought among the dopings of 10¹⁷ to 10²¹ per cm³ that give the coefficient the carriers' own sign, and leave the Fermi level within 0.5 eV of the gap. At 300, 600 and 900 K it is still rising at one of those limits."]}, "run_times": {"this_property": ["r²SCAN+SOC single point with band energies (6 atoms, 108 k-points, bands at 58 k-points): 18 s on 4 vCPUs (Intel Xeon).", "r²SCAN+SOC single point with band energies (6 atoms, 108 k-points, bands at 135 k-points): 8 s on 16 vCPUs (AMD EPYC).", "BoltzTraP2, band interpolation and Boltzmann transport (6 atoms, 8 bands, 153 irreducible k-points): 7 s on 4 vCPUs (AMD EPYC).", "BoltzTraP2, band interpolation and search for valleys (6 atoms, 8 bands, 153 irreducible k-points): 2 s on 4 vCPUs (AMD EPYC).", "Together these used 3.9 vCPU-minutes."]}}